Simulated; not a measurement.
{"formula": "Tb2O(SeO3)2", "space_group": "P4_2/ncm", "property": "relaxed structure and formation energy", "method": {"name": "r²SCAN", "program": "our DFT code", "known_error": "On compounds of trivalent lanthanides with 4f in the core in our tests, it missed measured volumes by 1.5% and five formation enthalpies by 0.1 eV per atom on average. Its competing phases and elements may have used any of our builds. Put on one zero, their energies agreed within 0.13 meV per atom in nine of ten, but about one magnetic run in fifty ended in another state."}, "notes": ["A learned potential took the relaxation's first steps, and DFT finished it. No distortion of lower symmetry was looked for, except any that an order of spins or orbitals brings, so the crystal may be unstable against one.", "The hull is built from a list of measured and predicted phases of these elements, in the same method. Most of those were relaxed by a learned potential and then loosely by DFT, which in a few left the potential's cell as it was.", "A label such as O1 counts that element's sites, in the structure's order.", "Our list of phases has no other structure of this formula, so none was compared.", "Tb is calculated as trivalent, with its 4f electrons held in the core, so their moment and levels are left out. Its PAW file is pslibrary's, regenerated with an added f projector that was set by agreement with VASP.", "Holding 4f in the core leaves false steps in formation energy from one lanthanide to the next. In our tests against measurement, and relative to La₂O₃, the sesquioxides in plain r²SCAN are bound too weakly by 0.4 eV for each Pr, 0.25 for Nd and 0.1 for Sm, and too strongly by up to 0.1 for Tb to Er and 0.2 for Tm. Gd's and Lu's, with 4f in the valence, are 0.15 and 0.2 too weak on that scale. The steps are smaller in alloys. The energy above the hull mostly cancels these steps. A frozen 4f shell overstates the lanthanides' contraction. In our r²SCAN tests against measured cells, insulators' volumes were typically 2% too large with Pr or Nd and 1 to 2% too small with Dy to Tm, against 0.5% too large with Y, La or Lu. Tb's filled 4f level can really lie above the anions' bands, and narrow the gap greatly. Tb₂O₃'s measured optical gap is 3.8 eV (quoted by Gillen et al., arXiv:1208.0503), while in our test HSE06 gave 5.1 with Tb's 4f shell frozen.", "The gap in r²SCAN is usually too narrow, unless a real 4f level lies inside it."], "structure": {"origin_choice": 2, "cell": {"a": 10.602, "c": 5.218}, "sites": [["Tb", "8g", 0.1279, 0.8721, 0.5], ["Se", "8i", 0.128, 0.128, 0.0353], ["O", "4b", 0.75, 0.25, 0.75], ["O", "8i", 0.0648, 0.0648, 0.3079], ["O", "16j", 0.0024, 0.6794, 0.6269]], "relaxed_in": "r²SCAN", "before_relaxation": {"source": "a measured one from the Crystallography Open Database", "space_group": "P4_2/ncm", "origin_choice": 2, "cell": {"a": 10.646, "c": 5.216}, "sites": [["Tb", "8g", 0.1274, 0.8726, 0.5], ["Se", "8i", 0.128, 0.128, 0.0352], ["O", "4b", 0.75, 0.25, 0.75], ["O", "8i", 0.0645, 0.0645, 0.3082], ["O", "16j", 0.0011, 0.6788, 0.6253]]}}, "values": {"formation_energy_eV_per_atom": -2.354, "energy_above_hull_meV_per_atom": 0, "band_gap_eV": 3.66, "gap_is_direct": true, "least_direct_gap_eV": 3.66, "density_g_per_cm3": 6.66, "volume_Å3_per_atom": 13.33, "magnetic_order_without_4f_moments": "none", "dimensions_of_bonding": 3, "is_polar": false, "nearest_neighbours_Å": {"Se–O": 1.71, "Tb–O": 2.25}, "neighbours": {"Tb": "8 O at 2.25 to 2.53 Å", "Se": "3 O at 1.71 Å [SeO₃ trigonal pyramid]", "O1": "4 Tb at 2.25 Å", "O2": "1 Se at 1.71 Å and 2 Tb at 2.37 Å", "O3": "1 Se at 1.71 Å and 2 Tb at 2.42 and 2.53 Å"}, "shortest_distances_of_other_pairs_Å": {"Tb–Tb": 3.66}, "lowest_mixture_of_other_formulas": [{"formula": "Tb2(SeO3)3", "space_group": "P-1", "share_of_atoms": 0.849, "formation_energy_eV_per_atom": -2.048, "structure_is_by_analogy": true}, {"formula": "Tb2O3", "space_group": "Ia-3", "share_of_atoms": 0.151, "formation_energy_eV_per_atom": -3.871, "structure_is_from": "the Materials Project"}], "energy_above_that_mixture_meV_per_atom": -29}, "measured": ["Measured at an unlisted temperature: a = 10.646 Å and c = 5.216 Å (Wontcheu and Schleid, Zeitschrift für anorganische und allgemeine Chemie 628, 1941, 2002; COD 1532356). The relaxed volume is 0.8% smaller. In the measured cell, the relaxed fractional coordinates put every atom within 0.02 Å of its measured place.", "Measured: volume 13.43 Å³/atom (diffraction)."], "notes_on_the_results": {"notes": ["Through its 8 O, Tb shares edges with 6 Tb, and corners with 6 Se. Through its 3 O, Se shares corners with 6 Tb.", "The formation energy is relative to hcp Tb (taken without spin, though weak 5d moments would lower that metal by about 20 meV per atom in r²SCAN with 4f frozen), trigonal Se and O₂ molecules.", "The relaxed crystal is itself among the listed phases, one from the Materials Project, and the Materials Project or the COD lists a sample in its space group.", "No moments survive from a start with parallel spins.", "The band gap is direct, at Γ."]}, "run_times": {"relaxation_and_ground_state": ["The learned potential PET-OMat, first guess at the structure, which DFT may not use (44 atoms): 15 s on 4 vCPUs (AMD EPYC).", "Our DFT code, r²SCAN single point, 2 runs (44 atoms): 14 s (72 k-points) and 16 s (24 k-points, spin-polarised) on 16 vCPUs (AMD EPYC).", "Our DFT code, r²SCAN relaxation (44 atoms, 24 k-points, 6 steps): 17 s on 16 vCPUs (AMD EPYC).", "Our DFT code, r²SCAN single point with band energies, 2 runs (44 atoms, 24 k-points): 11 s (bands at 6 k-points) and 20 s (bands at 36 k-points) on 16 vCPUs (AMD EPYC).", "Together these used 22 vCPU-minutes."]}}